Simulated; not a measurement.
{"formula": "MgBeTe2", "space_group": "I-42d", "property": "shifts of the vibrations at Γ with pressure", "method": {"name": "harmonic modes at Γ, from force constants by displacements in r²SCAN+rVV10, in cells with 2% less and more volume, with the shape and atoms relaxed", "program": "The DFT code, with our own scripts for the modes and their slopes", "known_error": "In our tests on 14 insulators without moments, half of 62 measured slopes, all under 10 cm⁻¹ per GPa, were met within 0.4, and nine in ten within 1.1."}, "notes": ["A Grüneisen parameter is −d ln ν/d ln V, and a slope is that times the frequency over the bulk modulus, both at zero pressure and 0 K.", "In our tests, two codes' Grüneisen parameters differed by up to 0.15 for lines above 170 cm⁻¹, and mostly by up to 0.4 for those from 90 to 150, and none under 90 was compared. For a line near 90 cm⁻¹ that pressure softens fast, they were −5.9 and −4.4.", "Polar modes are taken at their transverse frequencies.", "The values leave out spin–orbit coupling.", "The remaining notes are on the crystal's structure and ground state.", "The gap in r²SCAN+rVV10 is typically 20 to 30% too narrow, by our tests.", "With spin–orbit coupling a gap in r²SCAN+rVV10 is usually too narrow, so it needn't be nearer the real one than the gap without."], "structure": {"cell": {"a": 6.129, "c": 11.684}, "sites": [["Mg", "4a", 0, 0, 0], ["Be", "4b", 0, 0, 0.5], ["Te", "8d", 0.294, 0.25, 0.125]], "relaxed_in": "r²SCAN+rVV10", "starting_structure": "a calculated one, made by putting other elements into a structure from the Materials Project or the Crystallography Open Database and relaxing it with the learned potential PET-OMat"}, "values": {"highest_mode_slope_cm-1_per_GPa": 12.6, "highest_mode_gruneisen_parameter": 1.34, "least_gruneisen_parameter_of_modes_from_50_cm-1": -1.1, "modes": [{"frequency_cm-1": 68, "symmetry": "E", "allowed_in": "Raman and infrared", "gruneisen_parameter": -1.1, "slope_cm-1_per_GPa": -1.6, "kinetic_energy_and_motion": "Te 87%"}, {"frequency_cm-1": 98, "symmetry": "B2", "allowed_in": "Raman and infrared", "gruneisen_parameter": -0.1, "slope_cm-1_per_GPa": -0.3, "kinetic_energy_and_motion": "Te 85%"}, {"frequency_cm-1": 100, "symmetry": "B1", "allowed_in": "Raman", "gruneisen_parameter": -0.1, "slope_cm-1_per_GPa": -0.1, "kinetic_energy_and_motion": "Te 82%, Mg 15%"}, {"frequency_cm-1": 102, "symmetry": "E", "allowed_in": "Raman and infrared", "gruneisen_parameter": 0.1, "slope_cm-1_per_GPa": 0.1, "kinetic_energy_and_motion": "Te 94%"}, {"frequency_cm-1": 125, "symmetry": "A2", "allowed_in": "neither Raman nor infrared", "gruneisen_parameter": 1.0, "slope_cm-1_per_GPa": 2.6, "kinetic_energy_and_motion": "Te 100%"}, {"frequency_cm-1": 128, "symmetry": "A1", "allowed_in": "Raman", "gruneisen_parameter": 1.1, "slope_cm-1_per_GPa": 3.1, "kinetic_energy_and_motion": "Te 100%"}, {"frequency_cm-1": 141, "symmetry": "A2", "allowed_in": "neither Raman nor infrared", "gruneisen_parameter": 1.3, "slope_cm-1_per_GPa": 3.7, "kinetic_energy_and_motion": "Te 100%"}, {"frequency_cm-1": 232, "symmetry": "B2", "allowed_in": "Raman and infrared", "gruneisen_parameter": 1.36, "slope_cm-1_per_GPa": 6.6, "kinetic_energy_and_motion": "Mg 79%, Te 21%"}, {"frequency_cm-1": 248, "symmetry": "B1", "allowed_in": "Raman", "gruneisen_parameter": 1.41, "slope_cm-1_per_GPa": 7.2, "kinetic_energy_and_motion": "Mg 81%, Te 17%"}, {"frequency_cm-1": 256, "symmetry": "E", "allowed_in": "Raman and infrared", "gruneisen_parameter": 1.66, "slope_cm-1_per_GPa": 8.8, "kinetic_energy_and_motion": "Mg 87%"}, {"frequency_cm-1": 262, "symmetry": "E", "allowed_in": "Raman and infrared", "gruneisen_parameter": 1.49, "slope_cm-1_per_GPa": 8.1, "kinetic_energy_and_motion": "Mg 88%"}, {"frequency_cm-1": 394, "symmetry": "E", "allowed_in": "Raman and infrared", "gruneisen_parameter": 1.94, "slope_cm-1_per_GPa": 15.8, "kinetic_energy_and_motion": "Be 95%; stretches Be–Te"}, {"frequency_cm-1": 402, "symmetry": "B2", "allowed_in": "Raman and infrared", "gruneisen_parameter": 1.87, "slope_cm-1_per_GPa": 15.6, "kinetic_energy_and_motion": "Be 93%; stretches Be–Te"}, {"frequency_cm-1": 430, "symmetry": "E", "allowed_in": "Raman and infrared", "gruneisen_parameter": 1.38, "slope_cm-1_per_GPa": 12.3, "kinetic_energy_and_motion": "Be 97%; stretches Be–Te"}, {"frequency_cm-1": 456, "symmetry": "B1", "allowed_in": "Raman", "gruneisen_parameter": 1.34, "slope_cm-1_per_GPa": 12.6, "kinetic_energy_and_motion": "Be 96%; stretches Be–Te"}], "bulk_modulus_GPa": 48, "percent_change_of_axes_for_1_percent_of_volume": {"a": 0.28, "c": 0.44}}, "ground_state": {"method": "r²SCAN+rVV10", "program": "dft", "energy_above_hull_meV_per_atom": 38, "magnetic_order": "none"}, "notes_on_the_results": {"notes": ["A separate calculation of its harmonic spectrum, by frozen waves, found no imaginary mode at its own wavevectors."]}, "run_times": {"this_property": ["r²SCAN+rVV10 relaxation in a fixed cell, 7 runs (8 atoms, 200 k-points): from 5 s (1 step) to 8 s (3 steps) on 16 vCPUs (AMD EPYC), summing to 47 s.", "r²SCAN+rVV10 finite-difference Γ-point phonons with their ground state, 3 runs (8 atoms, 75 k-points): 22 to 26 s each on 16 vCPUs (AMD EPYC), summing to 71 s.", "Together these used 31 vCPU-minutes."]}}